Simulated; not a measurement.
{"formula": "SrSiO3", "space_group": "Pm-3m", "property": "point defect", "of": {"defect": "Sr vacancy"}, "method": {"name": "HSE06 supercell at one k-point, with the atoms held where r²SCAN left them after a search in PBEsol, and corrected for its size", "program": "VASP 6.6.1, with our DFT code for the band gap and the permittivities, and pydefect 0.10.1 for the correction", "known_error": "This sort of defect wasn't checked systematically, but donors' levels deeper than 0.1 eV were 0.3 eV from measured ones on average, and anion vacancies' 0.5 eV; it binds localised holes less deeply than our study in r²SCAN, by up to 2 eV in the widest gaps."}, "notes": ["At a charge of 0 or above, the vacancy's holes can bond the anions around it in many ways. So further starting structures brought those anions together, or moved one towards the empty site. The most promising new structures, if any, were also relaxed in r²SCAN, and count where it finds them clearly lower. A still lower one isn't ruled out.", "Only the nearest neighbours are listed, so longer bonds may be left out.", "The remaining notes are on the crystal's structure and ground state.", "The gap in r²SCAN is typically 20 to 30% too narrow, by our tests."], "caution": "Some of these results are doubtful; see the notes after them.", "structure": {"cell": {"a": 3.658}, "sites": [["Sr", "1a", 0, 0, 0], ["Si", "1b", 0.5, 0.5, 0.5], ["O", "3c", 0, 0.5, 0.5]], "relaxed_in": "r²SCAN", "starting_structure": "a calculated one from the Materials Project"}, "values": {"host_band_gap_eV": 4.71, "stable_charges": null, "transition_levels": [{"charges": "+2/-2", "above_valence_band_eV": null, "below_conduction_band_eV": null}]}, "ground_state": {"method": "r²SCAN", "program": "our DFT code", "energy_above_hull_meV_per_atom": 278, "magnetic_order": "none"}, "notes_on_the_results": {"notes": ["Charges from +2 to −2 were calculated, in a supercell of 80 atoms whose images lie 10.3 Å apart. There, at one mean-value k-point, away from Γ, VASP relaxed 19 defect structures with PBEsol, and then, with r²SCAN, the best at each charge that the defect held. A relaxation stops, often at its first step in the second functional, once it is predicted to gain under 4 meV more in the first or 8 meV in the second, and that gain is counted. One that runs out of steps may have up to 50 meV left. The size correction (after Kumagai and Oba) uses a static permittivity of 21.", "VASP then ran HSE06 on four of the defect's structures and on the perfect cell, with the atoms held. Those are the states that were stable in r²SCAN or might become so, and the hybrid hasn't tested any other charge. The valence-band top is the perfect cell's highest level, moved by r²SCAN's step from its k-point to the true top, and the gap of 4.7 eV is HSE06's by our DFT code.", "As the Fermi level rises through the gap, the defect's charge seems to go from +2 to −2. (+2/−2) isn't settled: at a charge of −1, the study in r²SCAN, with self-interaction taken out, traps its hole, and the hybrid binds it less than that study does, and by under 0.6 eV if at all, on a structure from that study. Whatever that state's energy, the charges 0 and −2 cross 0.20 eV above the valence-band top and 4.51 eV below the conduction-band bottom. The charge of +2 may not be stable at all, since the state at a charge of −1 may lie lower.", "Counting from the valence-band top, the study from r²SCAN's energies, in the same gap, has (+2/−1) unsettled at 0.12 eV; (−1/−2) at 0.83 eV. That study's energy at a charge of −1 isn't plain r²SCAN's, whose self-interaction tends to spread a carrier. The trapped hole's energy is taken from its orbital, as calculated in the same structure without that carrier. Not all of that study's levels are settled.", "At a charge of −2, its 12 nearest O (at first 2.59 Å away) move by under 0.05 Å on average. At a charge of +2, one O atom nearby moves 1.3 Å, and then has 1 O at 1.49 Å and 1 Si at 1.71 Å, while one other O atom moves 1.3 Å, and 4 atoms have between them formed 2 O–O bonds of 1.49 to 1.52 Å.", "At a charge of +2, HSE06 leaves a force of 0.9 eV/Å, net of any in the perfect cell, on an atom, so that state might gain up to some tenths of an eV by relaxing. With self-interaction taken out, the study in r²SCAN traps a hole 0.83 eV from the valence-band top, at a charge of −1. Methods can differ by half an eV or more on such a carrier, even on one structure.", "These further numbers aren't settled. A state at a charge of −1 isn't counted, since a carrier is bound less than in r²SCAN with its self-interaction taken out. If it is counted, then by HSE06's own states, at +2, 0, −1 and −2, the metastable (−1/−2) lies 0.29 eV above the valence-band top, and (+2/−2) lies 0.34 eV above the valence-band top.", "HSE06 often makes so wide a gap too narrow, by a few tenths of an eV or, in the widest, by over 2 eV, so levels may lie further from one edge or both than is given, and one just inside the true gap may be missed.", "The remaining notes are on the crystal's structure and ground state.", "The crystal lies 278 meV per atom above another structure of this formula, a measured one (COD 2006166) in space group C2/c."]}, "run_times": {"this_property": ["Our DFT code, r²SCAN single point (5 atoms, 256 k-points): 5 s on 4 vCPUs (Intel Xeon Platinum 8259CL).", "Our DFT code, HSE06 single point with band energies (5 atoms, 5×5×5 k-mesh, bands at 1 k-point): 6 s on 16 vCPUs (AMD EPYC).", "Our DFT code, r²SCAN single point with band energies (5 atoms, 500 k-points, bands at 4 k-points): 5 s on 4 vCPUs (AMD EPYC).", "Our DFT code, r²SCAN DFPT Γ-point phonons, permittivity and Born charges with their ground state (5 atoms, 256 k-points, further k-points of its own for the field's response): 11 s on 4 vCPUs (AMD EPYC).", "pydefect, finite-size charge corrections, 26 runs: 2 to 4 s each on 4 vCPUs, summing to 57 s.", "Its runs, timed or not, include those on the perfect crystal, and the semilocal search for the defect's structures."]}}